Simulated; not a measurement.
{"formula": "Gd0.75La1.25CuO4", "space_group": "I4/mmm", "property": "random alloy", "of": {"alloy": "(Gd1-xLax)2CuO4", "x": 0.625}, "method": {"name": "r²SCAN on a special quasirandom cell of 56 atoms, at 0 K and without the entropy of mixing; the gap is HSE06's without spin–orbit coupling, from that cell's highest filled level to its lowest empty one", "program": "The DFT code, and icet 4.0 for the arrangement", "known_error": "In our tests on nine magnetic oxides of copper, HSE06's gap was always wider than the measured one, by 1.4 eV on average."}, "notes": ["The gap is that of one small arrangement, whose outermost levels may lie on a few atoms, so it can differ in a larger cell.", "Without a U, r²SCAN's gap in a compound with moments on an open d shell can be several times too narrow, or missing.", "HSE06 can hold up the moments of an open d shell, and open a false gap in a compound that is really a metal, or make a real gap far too wide.", "r²SCAN can choose the wrong magnetic order for an end member, or give one to a crystal that really has none.", "The distances are means over each shared site's 4 nearest atoms.", "Our list of phases has no other structure of this formula, so none was compared."], "structure": {"cell": {"a": 3.952, "c": 12.345}, "sites": [[{"Gd": 0.375, "La": 0.625}, "4e", 0, 0, 0.3509], ["Cu", "2a", 0, 0, 0], ["O", "4c", 0, 0.5, 0], ["O", "4d", 0, 0.5, 0.25]], "relaxed_in": "r²SCAN", "starting_structure": "one between the relaxed Gd2CuO4 and La2CuO4, both begun in the structure of Gd2CuO4, which is a calculated one from the Materials Project"}, "values": {"band_gap_eV": 2.3, "mixing_energy_meV_per_atom": 7.3, "interaction_parameter_eV_per_shared_site": 0.109, "formation_energy_eV_per_atom": -2.867, "net_spin_moment_μB_per_atom": null, "mean_sizes_of_spin_moments_in_atomic_spheres_μB": {"Gd": 6.85, "Cu": 0.48}, "density_g_per_cm3": 7.22, "volume_Å3_per_atom": 13.77, "volume_above_vegards_law_percent": 0.2, "mean_nearest_neighbour_distances_Å": {"Gd–O": 2.28, "La–O": 2.37}}, "ground_state": {"method": "r²SCAN", "program": "dft", "energy_above_hull_meV_per_atom": 7}, "notes_on_the_results": {"notes": ["By a learned potential, Gd2CuO4 would distort in this structure and gain 7 meV per atom. Its energy and volume leave that out, while the alloy's cell was free to distort, so the mixing energy may be too low, and the departure from Vegard's law may be the distortion's.", "The cell's spins were started in the antiferromagnetic order that was found for Gd2CuO4. No other start was tried, so a lower state may exist, and a real alloy's spins may be disordered. The mixing energy is taken from each end member's own lowest state, which for La2CuO4 is antiferromagnetic.", "The cell's net moment of 0.25 μB per atom doesn't count as a value, since it depends on how this one arrangement shares the atoms between the two directions of spin.", "The structure is the supercell's average, in Gd2CuO4's symmetry, and the atoms lie up to 0.11 Å from its sites. A learned potential took the relaxation's first steps, and DFT finished it.", "The formation energy is relative to double hcp La, ferromagnetic hcp Gd, fcc Cu and O₂ molecules."]}, "run_times": {"this_property": ["r²SCAN single point, 18 runs: from 5 s (7 atoms, 288 k-points, light settings) to 19 s (7 atoms, 972 k-points, spin-polarised) on 4 vCPUs (AMD EPYC), summing to 3.5 min.", "r²SCAN single point, 6 runs (spin-polarised): from 6 s (14 atoms, 144 k-points, light settings) to 4.5 min (56 atoms, 72 k-points) on 16 vCPUs (AMD EPYC), summing to 5.5 min.", "r²SCAN relaxation, 5 runs (spin-polarised): from 9 s (7 atoms, 400 k-points, 6 steps) to 3.5 min (56 atoms, 36 k-points, 5 steps) on 16 vCPUs (AMD EPYC), summing to 4.4 min.", "r²SCAN relaxation, 2 runs (7 atoms, 400 k-points): 12 s (4 steps) and 16 s (6 steps) on 4 vCPUs (AMD EPYC).", "r²SCAN single point with band energies, 7 runs (spin-polarised): from 12 s (14 atoms, 200 k-points, bands at 51 k-points) to 12 min (56 atoms, 72 k-points, bands at 126 k-points) on 16 vCPUs (AMD EPYC), summing to 20 min.", "The learned potential PET-MAD, first guess at the structure, which DFT may not use (7 atoms): 11 s on 4 vCPUs (Intel Xeon).", "The learned potential PET-OMat, relaxations of the shaken end members, with the choice of their supercell (56 atoms): 35 s on 4 vCPUs (Intel Xeon).", "icet and the learned potential PET-OMat, search for a special quasirandom structure, and its relaxation to start DFT from (56 atoms): 35 s on 4 vCPUs (Intel Xeon).", "HSE06 single point with band energies (56 atoms, 8 k-points, bands at 1 k-point, spin-polarised): 3.8 min on 32 vCPUs (AMD EPYC).", "Together these used 10 vCPU-hours.", "Its runs, timed or not, include those on its pure end members."]}}